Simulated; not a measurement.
{"film": "amorphous In–Ga–Zn oxide (In:Ga:Zn = 1:1:4)", "defect": "one H in an oxygen vacancy", "series": "Single H atoms in oxygen vacancies in amorphous In–Ga–Zn oxide (In:Ga:Zn = 1:1:4), from site to site", "method": "Plane-wave PAW DFT in our DFT code, at the one k-point (¼, ¼, ¼) and at the film's own fixed lattice. r²SCAN found the structures, with the middle of a smooth cutoff at 330 eV in the searches and then at 540 eV. HSE06, DD-PBE0 and HISS are single points at those structures, at 510 eV. DD-PBE0 has 1/ε∞ = 0.272 of exact exchange, by the film's calculated ε∞, and HISS is a double range-separated hybrid. An even number of electrons was relaxed without spin, and then tested for a lower magnetic state in r²SCAN, but in the hybrids only at saddles with a narrow gap. \"HSE06, relaxed\" is no single point, but has each structure converged again in HSE06. At each charge DFT relaxed starting structures about the site, and for a full shell that stayed there a learned potential proposed more. The lowest form at the site was taken, which needn't be the lowest in the cell. Where hops were searched, it then settled, step by step, into any lower minimum that it reaches with its electrons kept, either over less than 0.2 eV or, if that minimum is no hop away, by a way no higher than its lowest hop. Values are for the settled form unless they say otherwise. Only forms with the H on metal were searched, and a hydroxyl beside trapped electrons may lie lower. Further electrons count as the defect's if a metal within 4.2 Å of the H has a good share of them, so their trap may be a new bond beside it. Some starts at −1 moved metals or an O by 1 to 3 Å to make room for one, and how fast such a form arises is unknown. The learned potential followed up only the first round of those starts, and only where that gave a new or lower form. A formation energy has the Fermi level at the conduction edge, counts O from ½O₂ and H from ½H₂ at rest, and has Kumagai and Oba's correction for a charge's images. A level (q/q′) is the Fermi level at which those charges tie. Levels are counted from the same method's conduction edge in the perfect cell, with its atoms at rest, so a negative one is in the gap and a positive one in the band. That edge is at Γ, from a 2×2×2 mesh. Electrons that spread over more than a quarter of the atoms are the band's, and give no value. Atoms' shares and charges, lengths and harmonic wavenumbers are r²SCAN's. A free energy adds the ideal gas and three modes for each atom that comes or goes, and no other change in the film's vibrations or edges. To see whether the glass itself had relaxed, each full shell's form was undone, with any missing O put back in the best of up to 25 holes. A form one hop away wasn't, and may include such a gain. It's the end of one of the lowest few hops, and others may end lower. In, Ga and Zn count as bonded to O within 2.65, 2.35 and 2.5 Å, and to H within 2.45, 2.2 and 2.25. A bond to O is broken or made if it passes that by 0.15 Å on both sides. Coordinates are in Å from the O, the vacant site, the H or the middle of two H.", "film's_making": "The film is modelled by 6 cubic, periodic and stoichiometric cells of 156 atoms, with no surface and no hydrogen of their own. A learned potential cooled each from a melt, at 10 K/ps from 1,900 to 700 K, at no pressure. 2 more of this film's cells were dropped for beginning to crystallise. r²SCAN relaxed the cells to zero pressure, though a cube keeps a shear stress of about 1 GPa, and aged them: it put a vacancy (neutral, and +2) or a proton at each O, or a hydride beside each metal atom, relaxed, undid that and relaxed again, and kept any form that was over 0.04 eV lower with no O–O or metal–metal bond. A wider search can still find lower ones. A sputtered or ALD film isn't made so, and its structure may differ.", "known_errors": "At 34 sites r²SCAN's search was repeated with twice the effort and another seed. Of their 60 forms, 49 kept their energy within 0.05 eV. Seven came out lower, by up to 0.4 eV (about 30% of r²SCAN's gap), and four higher, by up to 0.75. Forms in five compositions were relaxed again in cells eight times as large, in r²SCAN at the lower cutoff and with no new search. Some bare vacancies then gave their electrons to the band, and fell by 0.4 to 1.5 eV (30% of r²SCAN's gap or more), so the small cell can hold forms that a film wouldn't. They were all three neutral ones whose filled level lay within 0.3 eV of the conduction edge, three of 13 from there to 0.7, and seven of nine at +1 within 0.6, but none of 13 deeper forms. With electrons kept at the defect, 39 levels moved by 0.05 eV (root mean square; 4% of that gap), and 81 formation energies by 0.06, but 20 others, in which more than five atoms move over 0.5 Å, by 0.18 (15%). At the same structures, 16 r²SCAN levels differed in VASP by 0.04 eV, and 40 formation energies by 0.07 (root mean squares; 3 and 5% of the gap). From each method's conduction edge, 29 levels lay on average 0.57 eV higher in r²SCAN than in the RPA with G₀W₀'s edge, and 0.40 higher in HSE06 (19 and 14% of G₀W₀'s gap). DD-PBE0's and HISS's differed from the RPA's by 2 and 5% of it (root mean squares), though their gaps are 17% wider. Those tests were made before starts that rearrange the film were added at −1. With about twice the starts, that form's energy then stayed within 0.05 eV at 11 of 16 sites, fell at two, by up to 0.7 eV (about half of r²SCAN's gap), and rose at three, by up to 0.5. In cells eight times as large, 20 forms with two electrons trapped beside one H were relaxed again too. Five of the nine whose filled level lay over r²SCAN's conduction edge or within 0.3 eV of it gave them to the band, but none of 11 deeper ones. With their electrons kept, their levels moved by 0.05 eV (root mean square; 3% of r²SCAN's gap). ", "lab_check": "We found no measured thermodynamic level or formation energy of this defect in an amorphous film, so those and their trends with composition are unchecked. In crystalline ZnO, r²SCAN makes H on an O site a shallow donor, as is observed. Five of hydrogen's harmonic wavenumbers in crystalline ZnO and In₂O₃ were 5.3% from measured ones in r²SCAN (root mean square, with the stretches' anharmonicity taken out), which just misses our bar of 5%. This defect's two were 8% low and 5% high. HSE06's gap of amorphous InGaZnO₄ is 21% under measured ones, and DD-PBE0's and HISS's are 8 to 9% over.", "cell": {"atoms": "In12 Ga12 Zn48 O84", "side_Å": 12.51, "film's_density_g/cm³": 5.7}, "site": "cell 6, site 108 (InZn2), an O that was chosen at random, apart from its cell's others", "that_O_in_the_perfect_film": {"its_metals_(and_how_many_O_each_has)": "Zn at 1.92 Å (4 O), Zn at 1.92 Å (4 O), In at 2.07 Å (4 O)", "Bader_charge_e": -1.28, "electron's_potential_energy_over_the_mean_at_O_eV": 0.07, "atoms_within_3.5_Å_xyz": "O 0.00 0.00 0.00; Zn -1.52 -0.15 1.15; Zn 0.69 -1.80 -0.02; In -0.02 0.77 -1.93; In 1.46 0.22 2.44; Zn 1.12 2.64 0.07; O -0.34 -0.79 2.75; O 1.91 1.66 -1.52; O 2.37 -1.44 1.15; O 1.95 -1.76 -1.52; O -2.68 1.35 0.95; O 2.31 1.78 1.38; O -1.83 1.73 -2.07; O -2.53 -1.81 1.03; O -0.57 3.34 0.50; Zn -2.15 2.70 -0.40"}, "cell's_gap_eV": {"r²SCAN": 1.17, "HSE06": 2.35, "DD-PBE0": 3.26, "HISS": 3.24, "HSE06, relaxed": 2.42}, "calculated_static_permittivity_in_the_correction": 12.2, "charges": [{"charge": "+1", "starting_structures": "28", "hydrogen_is": "H on metal", "hydrogen": [{"nearest_O_Å": 2.935, "its_metals": "Zn at 1.65 Å (3 O), Zn at 1.66 Å (3 O)", "Bader_charge_e": -0.39}], "from_the_chosen_site_Å": 0.7, "film's_change": {"furthest_move": "In by 1.28 Å", "move_over_0.5_Å": "1 In, 5 O, 1 Ga and 4 Zn", "bonds_broken": "1 In–O, 2 Ga–O and 5 Zn–O", "bonds_made": "3 In–O, 1 Ga–O and 4 Zn–O"}, "atoms_within_3.5_Å_xyz": "H 0.00 0.00 0.00; Zn 1.02 -1.23 0.42; Zn -1.06 0.02 1.28; O 0.13 -0.18 2.93; O 0.48 0.03 -2.95; O -2.23 1.54 1.31; O -2.18 -1.60 1.42; O 0.22 -3.07 0.33; O 2.36 -1.76 -0.98; O 2.61 -0.85 1.53; O 2.09 1.99 -1.22; In 0.32 2.03 -2.43; O -1.53 2.34 -1.64; Zn 1.59 2.92 0.40; Zn -1.72 -2.95 0.10", "H's_wavenumbers_cm⁻¹": [1464, 1302, 464], "formation_energy_eV": {"r²SCAN": 2.51, "HSE06": 2.6, "DD-PBE0": 2.99, "HISS": 3.06, "HSE06, relaxed": 2.6}, "to_add_for_a_free_energy_eV": {"note": "Those two gases can't be in equilibrium together. In H₂, water sets a far lower potential for O, which wasn't calculated."}}, {"charge": "0", "starting_structures": "9, of which 7 gave electrons to the conduction band", "hydrogen_is": "H on metal", "hydrogen": [{"nearest_O_Å": 2.819, "its_metals": "Zn at 1.71 Å (3 O), Zn at 1.75 Å (3 O), In at 2.30 Å (2 O)", "Bader_charge_e": -0.46}], "trapped_electrons": {"of_the_highest_filled_level": "In with 2 O has 35% (and gains 0.64 e)"}, "from_the_chosen_site_Å": 0.36, "film's_change": {"furthest_move": "In by 1.50 Å", "move_over_0.5_Å": "1 In", "bonds_broken": "1 In–O"}, "trapped_electrons'_Kohn–Sham_level_eV": {"r²SCAN": -0.5, "HSE06": -1.16, "DD-PBE0": -2.0, "HISS": -1.76, "HSE06, relaxed": -1.07}, "formation_energy_eV": {"r²SCAN": 4.42, "HSE06": 4.35, "DD-PBE0": 4.4, "HISS": 4.79, "HSE06, relaxed": 4.35}}, {"charge": "−1", "starting_structures": "70, of which 33 gave electrons to the conduction band, 5 went to another place or bonding and 3 trapped their charge elsewhere in the film", "hydrogen_is": "H on metal", "hydrogen": [{"nearest_O_Å": 2.563, "its_metals": "In at 1.85 Å (5 O), Zn at 1.87 Å (3 O)", "Bader_charge_e": -0.46}], "trapped_electrons": {"of_the_highest_filled_level": "In with 3 O has 13% (and gains 0.57 e), Zn with 3 O has 11% (and gains 0.37 e), Zn with 3 O has 9% (and gains 0.31 e)", "closest_of_those_metals": "Zn–Zn at 2.61 Å, against 3.00 in the perfect film"}, "from_the_chosen_site_Å": 1.76, "film's_change": {"furthest_move": "Zn by 0.91 Å", "move_over_0.5_Å": "3 Zn, 1 In and 1 O", "bonds_broken": "2 Zn–O", "bonds_made": "1 Zn–O"}, "atoms_within_3.5_Å_xyz": "H 0.00 0.00 0.00; In 1.28 -0.72 1.12; Zn -1.31 -1.20 -0.56; Zn -0.97 1.90 0.85; Zn 1.18 1.52 -1.35; O 2.43 0.81 0.04; O -0.46 -2.07 1.44; O -2.53 0.32 -0.48; O -0.53 2.38 -0.96; O -1.07 0.87 2.51; Zn 0.55 -2.69 -1.63; In -0.36 -0.63 -3.16; O 2.22 -2.37 -0.32; Zn -1.31 -0.98 2.88; Zn -2.11 1.73 -1.88; O 1.40 0.57 -3.03; O 1.73 0.42 2.94; O 0.87 2.99 1.47", "H's_wavenumbers_cm⁻¹": [1420, 940, 572], "trapped_electrons'_Kohn–Sham_level_eV": {"r²SCAN": -0.52, "HSE06": -1.28, "DD-PBE0": -2.12, "HISS": -1.89, "HSE06, relaxed": -1.24}, "formation_energy_eV": {"r²SCAN": 4.2, "HSE06": 3.8, "DD-PBE0": 3.45, "HISS": 3.83, "HSE06, relaxed": 3.77}, "of_which_the_images'_correction_in_r²SCAN_eV": 0.11, "to_add_for_a_free_energy_eV": {"for its H, against 0.05 bar of H₂": {"100 °C": 0.3}, "note": "Those two gases can't be in equilibrium together. In H₂, water sets a far lower potential for O, which wasn't calculated."}}], "level_(+1/−1)_from_the_conduction_edge_eV": {"r²SCAN": 0.84, "HSE06": 0.6, "DD-PBE0": 0.23, "HISS": 0.39, "HSE06, relaxed": 0.58}, "stable_charge_at_the_conduction_edge,_before_any_hop": {"r²SCAN": "+1", "HSE06": "+1", "DD-PBE0": "+1", "HISS": "+1", "HSE06, relaxed": "+1"}, "those_methods_agree_on_it": true, "formation_energy_of_this_site's_vacancy_with_no_H,_before_any_settling_elsewhere,_by_charge_eV": {"+2": {"r²SCAN": 3.29, "HSE06": 3.61, "DD-PBE0": 4.43, "HISS": 4.74, "HSE06, relaxed": 3.67}, "0": {"r²SCAN": 3.09, "HSE06": 2.89, "DD-PBE0": 2.93, "HISS": 3.23, "HSE06, relaxed": 2.89}}, "energy_of_filling_it_from_H₂,_for_each_H,_with_electrons_at_the_conduction_edge_eV": {"from charge 0 to +1": {"r²SCAN": -0.57, "HSE06": -0.3, "DD-PBE0": 0.05, "HISS": -0.17, "HSE06, relaxed": -0.28}, "from charge +2 to +1": {"r²SCAN": -0.77, "HSE06": -1.01, "DD-PBE0": -1.44, "HISS": -1.68, "HSE06, relaxed": -1.06}}, "notes": ["At charge +1, the film doesn't go back once the defect is undone, but in r²SCAN stays 0.16 eV over where it began.", "At charge 0, in r²SCAN, the highest filled level lies over the conduction edge or within 0.6 eV of it, so in a larger cell the band may take its electrons."], "note_on_the_runs": "A run of rough relaxations has up to four, with the time of all and the steps of the longest.", "run_times": ["rough r²SCAN relaxations of a search, in our DFT code, 26 runs (156 atoms): 61 to 946 s each on 8 vCPUs (AMD EPYC).", "relaxations with a learned potential, and not DFT, 2 runs (156 atoms): 6 to 8 s each on one shared H100.", "rough r²SCAN relaxations of a search, in our DFT code, 34 runs (156 atoms): 69 to 1,845 s each on 4 vCPUs (AMD EPYC, Intel Xeon).", "r²SCAN relaxation and single point, in our DFT code, 4 runs (156 atoms): 186 to 630 s each on 8 vCPUs (AMD EPYC, Intel Xeon).", "single points in HSE06, DD-PBE0, HISS, with the search for lower states, in our DFT code, 2 runs (156 atoms): 35 to 43 s each on one H200.", "HSE06 relaxation and single point, in our DFT code, 2 runs (156 atoms): 19 to 23 s each on one H200.", "r²SCAN force constants by finite differences, in our DFT code, 3 runs (156 atoms): 175 to 272 s each on 8 vCPUs (AMD EPYC).", "single points in HSE06, DD-PBE0, HISS, with the search for lower states, in our DFT code, 2 runs (156 atoms): 36 to 126 s each on one H100.", "HSE06 relaxation and single point, in our DFT code, 2 runs (156 atoms): 25 to 57 s each on one H100.", "the molecule O₂ in each method, in our DFT code (2 atoms): 50 s on one H200.", "the molecule H₂ in each method, in our DFT code (2 atoms): 51 s on one H200.", "r²SCAN relaxation and single point, in our DFT code (156 atoms): 14 s on one H200.", "single points in r²SCAN, HSE06, DD-PBE0, HISS, with the search for lower states, in our DFT code (156 atoms): 92 s on one H200.", "single points in HSE06, with the search for lower states, in our DFT code (156 atoms): 33 s on one H200."]}